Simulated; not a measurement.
{"formula": "BaCu2P2S6", "space_group": "P-1", "property": "electric field gradients and quadrupole couplings", "method": {"name": "r²SCAN", "program": "dft", "known_error": "In our tests on 74 crystals, 83 quadrupole couplings of various elements lay typically 10% from the measured ones, and within 25% four times in five, though small ones can be far off."}, "notes": ["The gradients are for atoms at rest. Vzz is the tensor's principal value of largest size. A coupling is the size of eQVzz/h, for the isotope's tabulated quadrupole moment Q (Stone, IAEA, INDC(NDS)-0833, 2021). A site's number counts its element's sites in the structure's order.", "The remaining notes are on the crystal's structure and ground state.", "r²SCAN puts Cu's and Ag's filled d levels too high, so such a compound's gap is typically 0.6 to 1.1 eV too narrow, and can close."], "caution": "Some of these results are doubtful; see the notes after them.", "structure": {"cell": {"a": 6.139, "b": 6.161, "c": 8.112, "alpha": 70.87, "beta": 80.43, "gamma": 62.43}, "sites": [["Ba", "1a", 0, 0, 0], ["Cu", "2i", 0.2182, 0.0914, 0.3797], ["P", "2i", 0.4997, 0.5032, 0.3581], ["S", "2i", 0.195, 0.8228, 0.6596], ["S", "2i", 0.1921, 0.4873, 0.3172], ["S", "2i", 0.4969, 0.8434, 0.2115]], "relaxed_in": "r²SCAN", "starting_structure": "a calculated one from the Alexandria database"}, "values": {"sites": {"Ba": {"Vzz_1e21_V_per_m2": -9.65, "asymmetry": 0.64, "isotope": "137Ba", "quadrupole_coupling_size_MHz": 55.1, "highest_NQR_line_MHz": 29.4}, "Cu": {"Vzz_1e21_V_per_m2": 2.8, "asymmetry": 0.59, "Vzz_axis": "at 82° to its shortest bond (to S)", "isotope": "63Cu", "quadrupole_coupling_size_MHz": 14.9, "highest_NQR_line_MHz": 7.88}, "P": {"Vzz_1e21_V_per_m2": -1.14, "asymmetry": 0.94}, "S1": {"Vzz_1e21_V_per_m2": 17.2, "asymmetry": 0.31, "isotope": "33S", "quadrupole_coupling_size_MHz": 28.8, "highest_NQR_line_MHz": 14.6}, "S2": {"Vzz_1e21_V_per_m2": 18.4, "asymmetry": 0.19, "isotope": "33S", "quadrupole_coupling_size_MHz": 30.8, "highest_NQR_line_MHz": 15.5}, "S3": {"Vzz_1e21_V_per_m2": 17.6, "asymmetry": 0.42, "isotope": "33S", "quadrupole_coupling_size_MHz": 29.5, "highest_NQR_line_MHz": 15.1}}}, "ground_state": {"method": "r²SCAN", "program": "dft", "energy_above_hull_meV_per_atom": 77, "magnetic_order": "none"}, "notes_on_the_results": {"notes": ["By Löwdin's projections, Cu's d orbitals hold 9.80 electrons, and dxy + dx²−y² − (dxz + dyz)/2 − dz² is −0.03, with z along the axis of Vzz. These counts move charge from anions to cations, so they compare only between sites with like neighbours, and to about 0.03 electron. A positive imbalance makes Vzz more positive, but uneven p orbitals, which aren't counted, often outweigh it.", "Where the asymmetry is near 1, Vzz's sign and axis say little."]}, "run_times": {"this_property": ["r²SCAN single point with electric field gradients (11 atoms, 144 k-points): 11 s on 16 vCPUs (AMD EPYC).", "r²SCAN single point (11 atoms, 144 k-points): 12 s on 16 vCPUs (AMD EPYC).", "Together these used 6.1 vCPU-minutes."]}}